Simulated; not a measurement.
{"formula": "Pr2ZnGeO6", "space_group": "R-3", "property": "band gap", "method": {"name": "HSE06, without phonons or spin–orbit coupling", "program": "our DFT code", "known_error": "In our tests on crystals other than halides to which it gave 4 to 6 eV, HSE06 missed 14 measured band gaps by 0.4 eV on average, nearly always too narrow, and 28 edges of absorption by as much, either way."}, "notes": ["HSE06's band edges were sought on its k-mesh, at points where the ground state's bands lie at or near their edges, and where its own levels pointed to a narrower gap. So a place that symmetry doesn't fix is usually taken from those bands, and is only rough.", "Real 4f levels can lie within the gap, and absorb light below it.", "Coordinates of k are in the reciprocal axes of the conventional cell.", "The remaining notes are on the crystal's structure and ground state.", "Pr is calculated as trivalent, with its 4f electrons held in the core, so their moment and levels are left out. Its PAW file is pslibrary's, regenerated with an added f projector that was set by agreement with VASP.", "Pr's filled 4f level can really lie above the anions' bands, and narrow the gap greatly. Pr₂O₃'s measured optical gap is 3.9 eV (quoted by Boust et al., arXiv:2110.00400), while in our test HSE06 gave 5.3 with Pr's 4f shell frozen."], "values": {"band_gap_eV": 5.32, "gap_type": "indirect, but nearly direct", "valence_top_at": "near k = (0, 0.29, 0.57)", "conduction_bottom_at": "Γ", "least_direct_gap_eV": 5.34, "least_direct_gap_at": "Γ"}, "structure": {"cell": {"a": 5.554, "c": 13.17}, "sites": [["Pr", "6c", 0, 0, 0.2514], ["Zn", "3a", 0, 0, 0], ["Ge", "3b", 0, 0, 0.5], ["O", "18f", 0.0195, 0.4401, 0.2481]], "relaxed_in": "r²SCAN", "starting_structure": "a calculated one from the Alexandria database"}, "ground_state": {"method": "r²SCAN", "program": "our DFT code", "energy_above_hull_meV_per_atom": 19, "band_gap_eV": 4.17, "magnetic_order_without_4f_moments": "none"}, "run_times": {"this_property": ["Our DFT code, HSE06 single point with band energies (10 atoms, 50 k-points, bands at 3 k-points): 31 s on 16 vCPUs (Intel Xeon)."]}}